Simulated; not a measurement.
{"formula": "CH9Cl2N5", "space_group": "P2_1/c", "property": "Bader charges", "method": {"name": "r²SCAN+rVV10, with Bader's analysis of the density", "program": "our DFT code", "known_error": "In our tests on over 100 crystals, our DFT code's and VASP's mean charges of an element differed by 0.01 e in the median, and by about 0.3 e at most, in perchlorates, where our DFT code's match a calculation with all the electrons."}, "notes": ["Sites are numbered by element in the order of the structure's list, and are given only where an element's atoms differ by 0.05 e or more.", "A Bader charge is not an oxidation state: in a salt it's usually smaller, and in an alloy it also counts how the atoms share the space.", "Our own script averages the atoms' charges, and gives any maximum of the density on a bond between two like atoms of a non-metal or metalloid to those atoms.", "The remaining notes are on the crystal's structure and ground state.", "In a crystal of molecules, the gap in r²SCAN+rVV10 was typically 35 to 45% narrower than by G₀W₀ in our tests."], "structure": {"cell": {"a": 4.52, "b": 21.225, "c": 6.894, "beta": 94.76}, "sites": [["C", "4e", 0.0752, 0.1241, 0.115], ["H", "4e", 0.0076, 0.0786, 0.5559], ["H", "4e", 0.1239, 0.6855, 0.7762], ["H", "4e", 0.1885, 0.7018, 0.4464], ["H", "4e", 0.1939, 0.6452, 0.1695], ["H", "4e", 0.1901, 0.2177, 0.8208], ["H", "4e", 0.2364, 0.0455, 0.4068], ["H", "4e", 0.3029, 0.1218, 0.4861], ["H", "4e", 0.3367, 0.0466, 0.12], ["H", "4e", 0.3635, 0.0978, 0.9262], ["N", "4e", 0.0393, 0.6706, 0.4952], ["N", "4e", 0.0509, 0.6113, 0.2164], ["N", "4e", 0.0587, 0.1784, 0.8188], ["N", "4e", 0.141, 0.0884, 0.4423], ["N", "4e", 0.3001, 0.0904, 0.0623], ["Cl", "4e", 0.3224, 0.5428, 0.7838], ["Cl", "4e", 0.4675, 0.7083, 0.045]], "relaxed_in": "r²SCAN+rVV10", "starting_structure": "a measured one from the Crystallography Open Database"}, "values": {"mean_charges_e": {"C": 1.8, "H": 0.48, "N": -0.93, "Cl": -0.75}, "charges_of_unlike_sites_e": {"H1": 0.51, "H2": 0.43, "H3": 0.48, "H4": 0.5, "H5": 0.43, "H6": 0.5, "H7": 0.5, "H8": 0.49, "H9": 0.5, "N1": -0.94, "N2": -0.86, "N3": -0.73, "N4": -0.8, "N5": -1.31}, "mean_basin_volumes_Å3": {"C": 4.4, "H": 2.8, "N": 13.7, "Cl": 33.0}}, "ground_state": {"method": "r²SCAN+rVV10", "program": "our DFT code", "energy_above_hull_meV_per_atom": 188, "magnetic_order": "none"}, "run_times": {"this_property": ["Our DFT code, r²SCAN+rVV10 single point with Bader charges (68 atoms, 80 k-points): 45 s on 16 vCPUs (Intel Xeon)."]}}